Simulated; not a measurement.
{"material": "amorphous In₅₂Si₂₇W₁₆Ga₅ oxide", "family": "amorphous oxide semiconductors", "design": {"base": "In", "second": "W", "second_percent": 16, "third": "Si", "third_percent": 27, "fourth": "Ga", "fourth_percent": 5}, "nominal_atomic_percent": {"Ga": 1.74, "In": 18.09, "O": 65.22, "Si": 9.39, "W": 5.57}, "method": "One cell of this glass, which learned potentials quenched from the melt and DFT then relaxed. One cell's values scatter about the glass's. Springs kept the hot anions from pairing. So fast a quench leaves more disorder than a real glass has, and the composition may really crystallise or unmix. VASP then calculated the cells in r²SCAN+rVV10 at one k-point, without spin. A cell counts as relaxed if no force is over 0.15 eV/Å. A learned potential proposes how the ions follow a strain or a field, and directions in which it slides are pinned. That can leave one cell's modulus a fifth too high. The moduli are Voigt's averages, an upper bound. Neighbours are counted within 1.32 times the cation's usual distance to its three nearest anions, and their means are over the cations. The mean bond length averages each kind of bond's median. The formation energy is from the elements' crystals and molecules, whose runs had their own cutoff and k-meshes, with no correction. The electrons' responses are plain r²SCAN's. The spectrum is of independent electrons on a finer mesh, with the empty bands raised by HSE06's shift. Tauc's line is fitted where α is 30,000 to 200,000 per cm, and no gap is given where it ends well below the cells' lowest transitions. The index is at 633 nm, from ε∞ in a finite field, with that spectrum's dispersion.", "check_against_measurements": {"summary": "Against measurements on dense films and bulk glasses of oxides and oxynitrides, this method's mean error, and its root-mean-square error in a change, were: density 1% low and 5% (45 cases); Young's modulus 18% low and 21% (29 cases); index 1% high and 3% (34 cases); dielectric constant κ 3% low and 37% (76 cases); Tauc gap 13% low and 23% (31 cases, and 1 with no value). Over amorphous materials of all sorts, they were 1% high and 2% for 50 bond lengths, and 1% high and 13% for 53 coordination numbers. No formation energy or thermal conductivity was compared.", "properties": {"density": {"bar": "met", "least_change_taken_as_resolved": "12%"}, "Young's modulus": {"bar": "missed, with an error in a change of 21% (23% among films), against a bar of 11% and 64% for predicting no change", "least_change_taken_as_resolved": "26%"}, "refractive index": {"bar": "missed, with an error in a change of 4.1% among films, against a bar of 3.5% and 19% for predicting no change", "least_change_taken_as_resolved": "7%"}, "dielectric constant κ": {"bar": "missed, with an error in a change of 37% (45% among films), against a bar of 15% and 90% for predicting no change", "least_change_taken_as_resolved": "57%"}, "mean bond length": {"bar": "missed, with an error in a change of 2.7% among films, against a bar of 2% and 22% for predicting no change", "least_change_taken_as_resolved": "4%"}, "mean coordination number": {"bar": "missed, with an error in a change of 13% (15% among films), against a bar of 10% and 69% for predicting no change", "least_change_taken_as_resolved": "17%"}}}, "atoms_in_the_cell": {"Ga": 2, "In": 18, "O": 65, "Si": 10, "W": 5}, "density_g_per_cm3": 5.31, "youngs_modulus_gpa": 69.081, "mean_coordination": 4.943, "mean_bond_length_angstrom": 1.963, "formation_energy_ev_per_atom": -2.212, "static_dielectric_constant": 9.667, "refractive_index": 1.839, "tauc_gap_ev": 3.983, "bulk_modulus_gpa": 61.141, "shear_modulus_gpa": 26.333, "electronic_dielectric_constant": 3.272, "hse06_gap_between_levels_at_gamma_ev": 3.948, "failures": [], "structure_from_the_learned_potential": {"cubic_cell_side_angstrom": 11.25, "positions_angstrom": {"Ga": [[1.671, 7.499, 3.362], [4.879, 0.373, 5.604]], "In": [[10.624, 10.586, 10.639], [4.032, 6.727, 6.037], [2.678, 6.192, 11.235], [1.265, 4.317, 3.442], [3.6, 3.055, 6.41], [1.997, 4.843, 8.52], [7.254, 7.808, 3.91], [8.187, 10.038, 8.366], [4.697, 2.556, 2.735], [5.482, 7.206, 9.234], [6.259, 5.48, 0.996], [2.402, 8.686, 8.227], [9.585, 4.769, 7.991], [5.129, 3.521, 10.132], [7.637, 1.236, 0.889], [4.179, 10.039, 2.685], [9.181, 1.367, 6.441], [1.705, 10.158, 4.762]], "O": [[9.864, 7.17, 3.262], [0.248, 1.028, 6.401], [7.752, 1.339, 5.06], [10.321, 3.185, 6.519], [7.907, 5.757, 4.134], [1.973, 6.111, 2.106], [7.387, 7.386, 1.724], [1.218, 2.749, 1.96], [4.204, 1.592, 10.123], [4.318, 8.651, 7.225], [11.22, 8.63, 0.112], [5.524, 6.107, 7.53], [6.558, 8.256, 10.615], [9.262, 0.957, 10.745], [5.55, 5.578, 3.181], [1.698, 2.874, 7.642], [3.399, 4.251, 3.139], [3.38, 7.311, 9.55], [8.274, 1.012, 8.288], [6.152, 10.472, 6.182], [4.531, 2.025, 4.867], [10.433, 7.256, 5.999], [5.262, 3.465, 7.886], [6.807, 3.331, 3.627], [8.071, 4.698, 1.567], [4.083, 0.887, 7.283], [6.011, 10.842, 9.151], [9.455, 6.495, 9.196], [8.757, 8.92, 4.756], [5.005, 9.883, 0.759], [0.983, 6.055, 4.615], [3.085, 5.009, 6.709], [0.327, 5.42, 7.326], [6.263, 1.058, 2.713], [5.75, 4.655, 5.568], [6.044, 5.424, 10.219], [6.029, 9.126, 2.865], [0.303, 8.704, 4.212], [10.557, 4.545, 2.711], [3.183, 10.29, 9.381], [6.876, 8.558, 7.804], [9.36, 9.164, 9.782], [9.836, 10.558, 6.989], [2.324, 9.177, 2.863], [4.31, 6.402, 1.301], [10.059, 6.347, 0.618], [0.743, 0.202, 0.735], [5.333, 3.497, 1.012], [3.734, 10.554, 4.673], [3.142, 4.442, 10.153], [7.81, 10.327, 0.886], [1.963, 7.424, 6.529], [9.54, 3.189, 9.286], [0.832, 0.46, 3.631], [1.37, 10.063, 6.812], [7.155, 2.302, 10.385], [3.481, 6.887, 3.983], [0.345, 11.248, 8.95], [1.46, 3.031, 5.096], [0.843, 6.102, 10.15], [7.726, 4.451, 7.275], [8.734, 1.762, 2.545], [3.318, 0.847, 2.156], [0.408, 8.23, 8.691], [5.818, 7.859, 5.406]], "Si": [[10.097, 8.077, 4.622], [5.824, 8.947, 6.623], [3.865, 5.812, 2.795], [0.646, 6.529, 6.159], [0.132, 10.944, 7.419], [6.166, 4.655, 7.192], [7.504, 1.824, 3.564], [6.602, 4.823, 4.195], [0.623, 2.647, 6.427], [8.592, 1.964, 9.613]], "W": [[9.416, 5.747, 2.125], [10.773, 7.448, 10.03], [4.401, 0.257, 8.993], [6.61, 9.032, 0.975], [1.495, 1.025, 2.09]]}}, "structure_relaxed_by_dft": {"cubic_cell_side_angstrom": 11.162, "positions_angstrom": {"Ga": [[1.648, 7.51, 3.313], [4.956, 0.376, 5.57]], "In": [[10.536, 10.485, 10.586], [3.974, 6.648, 5.983], [2.633, 6.14, 11.138], [1.248, 4.313, 3.397], [3.525, 2.991, 6.361], [1.93, 4.771, 8.469], [7.206, 7.728, 3.896], [8.081, 9.943, 8.333], [4.634, 2.561, 2.713], [5.447, 7.147, 9.152], [6.218, 5.451, 0.959], [2.364, 8.611, 8.185], [9.484, 4.751, 7.889], [5.086, 3.474, 10.049], [7.628, 1.216, 0.937], [4.184, 10.0, 2.637], [9.041, 1.334, 6.399], [1.742, 10.153, 4.723]], "O": [[9.813, 7.157, 3.222], [0.211, 0.985, 6.301], [7.503, 1.325, 5.117], [10.18, 3.142, 6.418], [7.888, 5.681, 4.093], [1.963, 6.102, 2.068], [7.424, 7.301, 1.717], [1.243, 2.798, 1.863], [4.174, 1.549, 10.089], [4.299, 8.586, 7.211], [0.011, 8.553, 0.115], [5.448, 6.02, 7.469], [6.559, 8.177, 10.526], [9.235, 0.989, 10.706], [5.53, 5.595, 3.151], [1.629, 2.813, 7.582], [3.384, 4.274, 3.154], [3.359, 7.257, 9.495], [8.199, 1.007, 8.264], [6.192, 10.354, 6.195], [4.486, 2.002, 4.822], [10.327, 7.244, 5.946], [5.208, 3.374, 7.813], [6.734, 3.297, 3.568], [8.007, 4.618, 1.519], [4.07, 0.834, 7.245], [5.993, 10.695, 9.106], [9.309, 6.449, 9.114], [8.673, 8.928, 4.686], [5.089, 9.902, 0.735], [0.965, 6.043, 4.553], [3.022, 4.942, 6.661], [0.29, 5.361, 7.231], [6.19, 1.015, 2.69], [5.667, 4.609, 5.498], [6.031, 5.36, 10.096], [5.975, 8.982, 2.812], [0.318, 8.713, 4.193], [10.438, 4.522, 2.716], [3.123, 10.188, 9.376], [6.855, 8.391, 7.762], [9.26, 9.055, 9.75], [9.712, 10.437, 6.936], [2.309, 9.184, 2.781], [4.293, 6.408, 1.267], [9.972, 6.31, 0.59], [0.8, 0.21, 0.667], [5.251, 3.512, 1.01], [3.792, 10.445, 4.655], [3.111, 4.377, 10.083], [7.896, 10.225, 0.93], [1.949, 7.368, 6.483], [9.477, 3.205, 9.216], [0.834, 0.514, 3.569], [1.376, 9.986, 6.764], [7.103, 2.291, 10.356], [3.454, 6.915, 3.941], [0.3, 0.0, 8.881], [1.436, 3.001, 5.029], [0.807, 6.011, 10.036], [7.652, 4.361, 7.155], [8.69, 1.677, 2.651], [3.328, 0.868, 2.112], [0.363, 8.145, 8.587], [5.774, 7.759, 5.371]], "Si": [[10.017, 8.084, 4.571], [5.803, 8.831, 6.597], [3.841, 5.828, 2.763], [0.62, 6.497, 6.098], [0.104, 10.834, 7.351], [6.089, 4.575, 7.119], [7.397, 1.775, 3.587], [6.551, 4.783, 4.15], [0.573, 2.605, 6.343], [8.539, 1.976, 9.568]], "W": [[9.304, 5.725, 2.103], [10.64, 7.383, 9.952], [4.372, 0.209, 8.96], [6.646, 8.963, 0.963], [1.508, 1.066, 2.023]]}}, "run_times": ["melt and quench on the learned potential PET-MAD-S 1.6 (with VASP's single points, to correct its pressure), 6 runs (100 to 101 atoms): 2,489 to 4,967 s each on 16 vCPUs (AMD EPYC, Intel Xeon).", "r²SCAN+rVV10 relaxation in VASP, 6 runs (100 to 101 atoms): 2,853 to 6,741 s each on 16 vCPUs (AMD EPYC, Intel Xeon).", "r²SCAN response to a field in VASP, 4 runs (100 to 101 atoms): 1,956 to 3,942 s each on 16 vCPUs (AMD EPYC, Intel Xeon).", "r²SCAN+rVV10 force constants in VASP, 4 runs (100 to 101 atoms): 1,254 to 3,537 s each on 16 vCPUs (AMD EPYC, Intel Xeon).", "r²SCAN+rVV10 elastic constants in VASP, 6 runs (100 to 101 atoms): 2,045 to 3,767 s each on 16 vCPUs (AMD EPYC, Intel Xeon).", "HSE06 levels in VASP, 4 runs (100 to 101 atoms): 247 to 347 s each on 16 vCPUs (AMD EPYC, Intel Xeon).", "r²SCAN optical spectrum in VASP, 4 runs (100 to 101 atoms): 1,043 to 2,329 s each on 16 vCPUs (AMD EPYC, Intel Xeon)."]}